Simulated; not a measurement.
{"formula": "Sc3InCN", "space_group": "P-3m1", "property": "magnetic ground state among collinear orders", "method": {"name": "r²SCAN", "program": "dft", "known_error": "On metals with no moment on V to Ni or in an f shell in our tests, it told rightly whether a magnet has a net moment or is an antiferromagnet in 4 of 7, gave moments to 7 of 18 that have no magnetic order, and made weak magnets' moments several times too large. Its competing phases and elements may have used any of our builds. Put on one zero, their energies agreed within 0.13 meV per atom in nine of ten, but about one magnetic run in fifty ended in another state."}, "notes": ["The moments are spins alone, and a site's is that within a sphere whose radius is about 0.4 of its atom's shortest bond.", "A label such as Sc4 counts that element's sites, in the structure's order."], "caution": "Some of these results are doubtful; see the notes after them.", "structure": {"cell": {"a": 3.277, "c": 20.619}, "sites": [["Sc", "1a", 0, 0, 0], ["Sc", "1b", 0, 0, 0.5], ["Sc", "2d", "1/3", "2/3", 0.1199], ["Sc", "2d", "1/3", "2/3", 0.3754], ["In", "2c", 0, 0, 0.244], ["C", "2d", "1/3", "2/3", 0.57], ["N", "2d", "1/3", "2/3", 0.9357]], "relaxed_in": "r²SCAN", "starting_structure": "a calculated one from the Open Quantum Materials Database"}, "values": {"magnetic_order": "ferromagnetic", "kind_of_order_is_decided_in_this_method": true, "net_moment_μB_per_formula_unit": 0.24, "magnetisation_T": 0.03, "site_moments_μB": {"Sc4": 0.03, "C": 0.13}, "spin_polarisation_at_fermi_level_percent": -31, "list_of_orders": [{"order": "parallel spins", "energy_meV_per_magnetic_atom": 0}, {"order": "no moments", "energy_meV_per_magnetic_atom": 5.7}]}, "ground_state": {"method": "r²SCAN", "program": "dft", "energy_above_hull_meV_per_atom": 83}, "notes_on_the_results": {"notes": ["By their coarse meshes of k-points, the list's energies can be several meV off.", "The polarisation is averaged over about 0.1 eV, and is negative since it favours the minority spin.", "DFT often gives a metal weak moments that the real one lacks, so this one's may not be real.", "This is the lowest state found from seven collinear starts. The list's distances and energies, per C, are from rougher runs with fewer k-points, on the structure relaxed from parallel spins. With the full k-points, and relaxed only where that promised a gain, the best other state lies 5.4 meV per C higher."]}}